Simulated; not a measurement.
{"formula": "NiIrZn", "space_group": "I4mm", "property": "optical response and colour of a metal", "method": {"name": "r²SCAN", "program": "dft", "known_error": "In our tests on 21 metals, its reflectance near 633 nm missed the measured one by 4 percentage points in the median, but by 19 to 28 in copper, TiN and AuAl₂, and in an earlier test by 38 in VN."}, "notes": ["The spectrum is that of independent particles, without local fields or spin–orbit coupling. The free electrons' damping isn't calculated, but taken as 0.1 eV. The transitions between bands are smeared by 0.1 eV, and their lifetimes, which would smooth peaks and dips, are left out.", "A reflectance is a flat surface's at normal incidence, and the colour is that of its mirror reflection in daylight. They and ε are means over polarisations. The film is free-standing and has that mean ε, and the sunlight is AM1.5G. The sphere is far smaller than the wavelength, and a value for a range is a mean over photon energy.", "These are the figures of the magnetic order that is given, and can change much with that order. The plasma energy and colour can be far off if the moments are false.", "The lowest plasmon is taken as the first energy at which ε₁ rises through zero with an ε₂ under 2, or under 5 if that zero is sharp. The strongest peak of energy loss can lie far higher. Over 8 eV ε₁ often grazes zero, so the plasmon can be many eV wide, and another zero could have counted. Its energy hasn't been tested against measurement.", "The remaining notes are on the crystal's structure and ground state.", "The magnetic orders were compared without spin–orbit coupling, which is strong on Ir, and can change which is lowest.", "r²SCAN can give a metal moments that are too large, or that the real one lacks, and can choose the wrong order."], "structure": {"cell": {"a": 2.689, "c": 10.602}, "sites": [["Ni", "2a", 0, 0, 0], ["Ir", "2a", 0, 0, 0.3405], ["Zn", "2a", 0, 0, 0.6618]], "relaxed_in": "r²SCAN", "starting_structure": "a calculated one from the Alexandria database"}, "values": {"unscreened_plasma_energy_of_free_electrons_eV": 4.62, "least_unscreened_plasma_energy_over_polarisations_eV": 2.29, "polarisation_of_plasmon_and_onset": "across c", "lowest_plasmon_eV": 16.2, "interband_onset_eV": null, "reflectance_percent": {"450 nm": 65, "550 nm": 67, "633 nm": 67, "650 nm": 66}, "permittivity_at_633_nm": {"ε1": -8.4, "ε2": 34}, "interband_ε2": {"0.5 eV": 91, "0.75 eV": 74, "1 eV": 49, "1.25 eV": 43, "1.5 eV": 39, "2 eV": 33, "3 eV": 13, "5 eV": 6.3}, "plasmonic_quality_−ε1/ε2_at_633_nm": 0.25, "colour_CIELAB": {"L*": 86, "a*": -1, "b*": 2, "C*": 2}, "sunlight_absorbed_by_an_opaque_piece_percent": 32, "daylight_through_a_10_nm_film_percent": 14, "width_of_hyperbolic_range_eV": 0.0, "absorption_of_a_small_sphere_in_water_um2_per_um3": {"400 to 700 nm": 13, "700 to 1350 nm": 3.3}, "mean_interband_ε2_from_800_to_2500_nm": 57}, "ground_state": {"method": "r²SCAN", "program": "dft", "energy_above_hull_meV_per_atom": 90, "magnetic_order": "antiferromagnetic"}, "notes_on_the_results": {"notes": ["The free electrons' plasma energy is 4.62 eV (5.4 across c and 2.3 along c). The plasmon is given for light polarised across c, where the crystal conducts best. That polarisation's ε₁ first rises through zero at 5.04 eV, but with an ε₂ of 6.2 that is too damped to count as a plasmon. The lowest zero that is sharp, or has little loss, is the plasmon at 16.20 eV.", "For light polarised across c, the ε₂ of the transitions between bands is already over 1 at 0.3 eV, the lowest energy that is looked at, so no onset is given. A clear window, in which it stays under 1 just above the plasmon, is looked for only where the plasmon lies under 5 eV.", "The absorption of a small sphere of it in water has no strong, clear peak between 0.5 and 5 eV, but rises to 72 μm² per μm³ by 5 eV. The sphere's plasmon needs ε₁ near −3.5 and a small ε₂.", "From 0.3 eV, the lowest energy that is looked at, to 1.89 eV, ε₁ is negative for one polarisation and positive for another, and that is the widest of several such stretches. But to count as hyperbolic it has to be larger in size than ε₂ in both, and no such range is 0.05 eV wide. Within that stretch it comes nearest at 1.08 eV, where ε is −21 + 47i across c and 15 + 53i along c."]}, "run_times": {"this_property": ["r²SCAN single point with independent-particle optics (6 atoms, 3,200 k-points, 94 bands, k·p interpolation between the k-points, spin-polarised): 2.9 min on 16 vCPUs (Intel Xeon)."]}}